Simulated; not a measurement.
{"reaction": "[In(OH)]2 → 2 In(OH)", "what": "Splitting the dimer of hydroxoindium, in the gas", "ligands": {"OH": "hydroxo"}, "about": "Each species is calculated as one uncharged molecule in vacuum, in its lowest form found, whatever its form in a real solid, liquid or vapour. Molecules are chosen to fill series, and some have never been made.", "series": ["Splitting the dimer of M(OH), in the gas", "Splitting the dimer of InZ, in the gas"], "method": {"program": "The DFT code, in Gaussian basis sets, with all electrons and scalar relativity (X2C).", "structures": "Shapes, conformers and spins were searched with the learned potential OrbMol-v2. The lowest few of each spin were then relaxed in PBE0-D3(BJ), which also gave the harmonic vibrations. That used x2c-TZVPPall on C and H, and the energies' basis on other atoms.", "energies": "Single points on those structures, each with a search for lower electronic states, in x2c-TZVPPall (quadruple zeta from K on) with added diffuse functions, and with no counterpoise correction. Open shells are unrestricted, and so is a singlet where that lowers it. Each species has the spin that is lowest in ωB97M-V, which is the main method. ωB97M(2) is a double hybrid.", "CCSD(T)": "On restricted Hartree–Fock orbitals, in x2c-TZVPPall, plus MP2's change on going to x2c-QZVPPall with added diffuse functions. Hf to Hg instead have cc-pwCVTZ-PP and cc-pwCVQZ-PP, with core potentials. The valence is correlated, with any shells just under it, and the rest is frozen. It isn't extrapolated to a complete basis.", "thermal_terms": "An ideal gas at 1 bar, of rigid rotors with PBE0-D3(BJ)'s unscaled harmonic vibrations. The entropy of modes under about 100 cm⁻¹ is damped by Grimme's formula. Only one conformer counts, so entropies and free energies of floppy molecules are rough. All the methods share these terms, and the spin–orbit shift.", "charges_and_bond_orders": "Intrinsic charges and spin populations come from the DFT code's own form of intrinsic atomic orbitals, and bond orders are Wiberg–Mayer indices in similar orbitals.", "spin_orbit_coupling": "Its shift is that of self-consistent two-component PBE0, in a triple-zeta basis with spin–orbit core potentials on heavy atoms. A light degenerate radical has its first-order lowering instead, and a free F, Cl or Br atom has its hydride's shift plus that lowering (an atom's from the DFT code's built-in PBE atom)."}, "check_against_measurements": "This reaction counts as unchecked, as the check had too few cases like it. On 20 measured enthalpies of splitting dimers (halides of Li, Na, K, Al, Ga, In, Sn and Fe, and Al2Me6), ωB97M-V is off by a mean of 5 kJ/mol (3.1%), and passes the marks that were set beforehand.", "check_of_the_search": "Of 139 random reactions that were searched again, with 2.5 times the effort and other random starts, 0 of 263 species and 2 of 32 saddles came out over 4 kJ/mol lower. The largest fall in a barrier was 41 kJ/mol (13%). The reaction enthalpies moved by a mean of 0.1 kJ/mol (0.04%). That leaves out 1 whose repeat hadn't ended.", "products_less_reactants": {"enthalpy_at_298_K_kJ_per_mol": {"ωB97M-V": 153.4, "PBE0-D3(BJ)": 147.5, "r²SCAN-D4": 158.6, "ωB97M(2)": 153.1, "CCSD(T)": 152.0}, "agreement": "The 5 values agree on its sign. They span 11 kJ/mol, or 7% of ωB97M-V's.", "its_parts_kJ_per_mol": {"ωB97M-V electronic energy": 161.4, "spin–orbit shift": -0.3, "PBE0-D3(BJ) zero-point energy": -9.5, "heating to 298 K": 1.8}, "PBE0-D3(BJ)_entropy_at_298_K_J_per_mol_K": 163, "ωB97M-V_Gibbs_energy_at_1_bar_kJ_per_mol": {"298 K": 105, "500 K": 71, "700 K": 39}, "D3(BJ)_dispersion's_part_of_PBE0's_value_kJ_per_mol": 7.0}, "ceilings_on_the_rate": {"method": "A rough ceiling, as no path was searched: the equilibrium constant, times the rate at which the two products would rejoin if every collision of hard spheres 5 Å across did so, and at most kT/h. A barrier to rejoining, a change of spin or the need to line up makes the real rate lower, perhaps by powers of ten. It's the forward rate alone, in the high-pressure limit, so a small molecule at a reactor's pressure can be far slower, and a surface far faster. The rates aren't checked against measurements, and an error of 10 kJ/mol changes one 8-fold at 300 °C. The methods share their entropies, whose error can be tenfold too, and isn't in the spread.", "200 °C": {"log10_of_the_rate_per_s": {"ωB97M-V": 1.0, "PBE0-D3(BJ)": 1.7, "r²SCAN-D4": 0.4, "ωB97M(2)": 1.0, "CCSD(T)": 1.2}, "spread_across_methods_in_powers_of_ten": 1.2, "in_ωB97M-V": {"set_by": "the products' parting", "ΔH_kJ_per_mol": 151, "log10_of_the_prefactor_of_exp(−ΔH/RT)_per_s": 17.7}}, "300 °C": {"log10_of_the_rate_per_s": {"ωB97M-V": 3.9, "PBE0-D3(BJ)": 4.5, "r²SCAN-D4": 3.4, "ωB97M(2)": 3.9, "CCSD(T)": 4.0}, "spread_across_methods_in_powers_of_ten": 1.0, "in_ωB97M-V": {"set_by": "the products' parting", "ΔH_kJ_per_mol": 150, "log10_of_the_prefactor_of_exp(−ΔH/RT)_per_s": 17.6}}, "400 °C": {"log10_of_the_rate_per_s": {"ωB97M-V": 5.9, "PBE0-D3(BJ)": 6.4, "r²SCAN-D4": 5.5, "ωB97M(2)": 6.0, "CCSD(T)": 6.0}, "spread_across_methods_in_powers_of_ten": 0.9, "in_ωB97M-V": {"set_by": "the products' parting", "ΔH_kJ_per_mol": 149, "log10_of_the_prefactor_of_exp(−ΔH/RT)_per_s": 17.5}}}, "species": [{"species": "[In(OH)]2", "name": "hydroxoindium dimer", "formula": "H2In2O2", "spin": "singlet", "starts_relaxed": {"by the learned potential": 48, "by DFT, until clearly higher": 3}, "in_PBE0-D3(BJ)": {"bonds_to_the_centre": [{"ligand": "OH", "count": 2, "binds": "bridging", "distances_Å": {"In–O": [2.214, 2.214]}, "sum_of_those_bonds'_orders": 0.96, "ligand's_intrinsic_charge_e": -0.48}], "angles_degrees": {"O–In–O": [71]}, "distance_between_the_centres_Å": 3.599, "bond_order_between_the_centres": 0.14, "centre's_charge_e": {"intrinsic": 0.48, "Bader": 0.73}, "dipole_moment_D": 0.0, "highest_filled_level_eV": -5.72, "orbital_gap_eV": 4.81, "zero_point_energy_kJ_per_mol": 68.4, "entropy_at_298_K_J_per_mol_K": 348, "strongest_harmonic_infrared_bands_[cm⁻¹,km/mol]": [[316, 48], [342, 160], [376, 273], [719, 110], [3918, 71]], "atoms_Å": "In 0.000 0.000 0.000; O -1.709 -0.153 1.398; H -2.241 0.579 1.711; In -1.985 -2.277 1.956; O -0.274 -2.124 0.560; H 0.257 -2.857 0.247"}}, {"species": "In(OH)", "name": "hydroxoindium", "formula": "HInO", "spin": "singlet", "spins_tried": ["singlet", "triplet"], "starts_relaxed": {"by the learned potential": 14, "by DFT, until clearly higher": 6}, "in_PBE0-D3(BJ)": {"bonds_to_the_centre": [{"ligand": "OH", "count": 1, "distances_Å": {"In–O": 2.022}, "bond_order": 0.86, "relaxed_force_constant_N_per_m": 235, "ligand's_intrinsic_charge_e": -0.54}], "centre's_charge_e": {"intrinsic": 0.55, "Bader": 0.71}, "dipole_moment_D": 1.95, "highest_filled_level_eV": -6.8, "orbital_gap_eV": 5.38, "zero_point_energy_kJ_per_mol": 29.4, "entropy_at_298_K_J_per_mol_K": 256, "strongest_harmonic_infrared_bands_[cm⁻¹,km/mol]": [[456, 91], [547, 93], [3920, 34]], "atoms_Å": "In 0.000 0.000 0.000; O -0.841 1.158 -1.429; H -0.394 1.818 -1.960"}}], "notes_on_the_results": {"remarks": ["The dimer is bridged by 2 OH."]}, "run_times": ["search over shapes, conformers and spins, with the learned potential OrbMol-v2, 2 runs (3 to 6 atoms): 10 to 43 s each on 4 vCPUs (AMD EPYC).", "PBE0-D3(BJ) relaxations and vibrations, in the DFT code, 2 runs (3 to 6 atoms): 111 to 398 s each on 4 vCPUs (AMD EPYC).", "single points in four functionals, with PBE0's charges and bond orders, in the DFT code, 2 runs (3 to 6 atoms): 49 to 150 s each on 4 vCPUs (AMD EPYC).", "PBE0 single points without and with spin–orbit coupling, in the DFT code, 2 runs (3 to 6 atoms): 5 to 8 s each on 4 vCPUs (AMD EPYC).", "CCSD(T) in a triple-zeta basis, and MP2 in a quadruple-zeta one, in the DFT code (6 atoms): 34 s on 8 vCPUs (AMD EPYC).", "CCSD(T) in a triple-zeta basis, and MP2 in a quadruple-zeta one, in the DFT code (3 atoms): 7 s on 4 vCPUs (AMD EPYC)."]}